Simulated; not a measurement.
{"formula": "MgAlGe", "space_group": "Pnma", "property": "plasma frequency and Fermi velocity", "method": {"name": "r²SCAN", "program": "The DFT code and BoltzTraP2 26.3.1", "known_error": "In our tests on 28 metals, its plasma frequencies missed the measured ones by 13% in the median and were mostly too high, most of all in the magnets Fe and FeSn, at 1.7 and 2.6 times the measured."}, "notes": ["BoltzTraP2 interpolated the bands from 420 irreducible k-points. The sums over the Fermi surface are at 300 K, without spin–orbit coupling. The plasma frequency is Drude's, unscreened. All electrons are taken to have one mean free path λ, which isn't calculated. Correlations that make electrons heavier are left out."], "values": {"plasma_frequency_eV": 5.53, "rms_fermi_velocity_1e5_m_per_s": 9.58, "resistivity_times_mean_free_path_1e-16_ohm_m2": 16.1, "lowest_plasma_frequency_eV": 3.09, "highest_plasma_frequency_eV": 6.62, "resistivity_times_mean_free_path_along_best_axis_1e-16_ohm_m2": 11.3, "resistivity_times_mean_free_path_along_worst_axis_1e-16_ohm_m2": 44.7}, "structure": {"cell": {"a": 6.655, "b": 4.029, "c": 8.223}, "sites": [["Mg", "4c", 0.0435, 0.25, 0.1779], ["Al", "4c", 0.1357, 0.25, 0.5694], ["Ge", "4c", 0.251, 0.25, 0.8805]], "relaxed_in": "r²SCAN", "starting_structure": "a calculated one from the Alexandria database"}, "ground_state": {"method": "r²SCAN", "program": "dft", "energy_above_hull_meV_per_atom": 110, "magnetic_order": "none"}, "notes_on_the_results": {"notes": ["The plasma frequency is 6.62 eV along b, 6.19 along c and 3.09 along a, with a root mean square of 5.53. On their own k-mesh, these sums have 0.23 states per eV and atom at the Fermi level.", "The resistivity times λ is 11.3 × 10⁻¹⁶ Ω m² along b, 13.3 along c and 44.7 along a, with a harmonic mean of 16.1."]}, "run_times": {"this_property": ["r²SCAN single point with band energies, 5 runs (12 atoms, 200 k-points): from 8 s (bands at 69 k-points) to 14 s (bands at 420 k-points) on 16 vCPUs (AMD EPYC), summing to 55 s.", "BoltzTraP2, band interpolation and Boltzmann transport, 3 runs (12 atoms): from 9 s (5 bands, 168 irreducible k-points) to 11 s (6 bands, 420 irreducible k-points) on 4 vCPUs (AMD EPYC), summing to 30 s.", "Together these used 17 vCPU-minutes."]}}